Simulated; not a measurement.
{"formula": "Ra2MgNpO6", "space_group": "Fm-3m", "property": "band gap", "method": {"name": "HSE06, without phonons or spin–orbit coupling", "program": "dft", "known_error": "We have no test on such magnets, and in our tests on four magnetic dioxides of actinides HSE06 missed the measured gap by 0.3 eV on average."}, "notes": ["Whether the gap is direct is judged in the zone of the magnetic cell, which is twice as large as the crystal's primitive cell and folds its bands.", "Spin–orbit coupling, which is left out, splits a partly filled f shell, and may change this gap markedly.", "The remaining notes are on the crystal's structure and ground state.", "Nearly all the compounds of Ra from which the hull is built are copies of like elements' compounds, so a missing competing phase is likelier than usual.", "A partly filled 5f shell has several states in r²SCAN, and a calculation can end in one that is up to 0.1 eV per atom above the lowest, with another gap and another ranking of the magnetic orders.", "The ground state's moments on neptunium are the spins alone, without the orbital moments that spin–orbit coupling brings. The real moments on neptunium, and their order, may be quite different, or they may vanish.", "r²SCAN puts the filled 5f levels of neptunium too high and the empty ones too low, so the real gap may be much wider than r²SCAN's, as it was by 1.5 to 2 eV in our tests of three dioxides.", "r²SCAN can choose the wrong magnetic order, or give one to a crystal that really has none."], "structure": {"cell": {"a": 8.472}, "sites": [["Ra", "8c", 0.25, 0.25, 0.25], ["Mg", "4a", 0, 0, 0], ["Np", "4b", 0.5, 0.5, 0.5], ["O", "24e", 0.2548, 0, 0]], "relaxed_in": "r²SCAN", "starting_structure": "a guess, made by putting other elements into another crystal's structure, with its cell estimated from like compounds, by learned potentials and a fit to DFT's volumes"}, "values": {"band_gap_eV": 3.98, "gap_type": "indirect", "least_direct_gap_eV": 4.01, "band_gap_with_spin_orbit_eV": null}, "ground_state": {"method": "r²SCAN", "program": "dft", "energy_above_hull_meV_per_atom": 0, "band_gap_eV": 2.32, "band_gap_with_spin_orbit_eV": 1.93, "magnetic_order": "antiferromagnetic"}, "notes_on_the_results": {"notes": ["HSE06 with spin–orbit coupling isn't set up here for magnets. The change that the coupling makes in r²SCAN would leave a gap of 3.59 eV, but what it does to this partly filled shell there needn't hold in HSE06."]}, "run_times": {"this_property": ["HSE06 single point with band energies, 2 runs (20 atoms, 18 k-points, bands at 4 k-points, spin-polarised): 6.5 to 11 min each on 32 vCPUs (Intel Xeon).", "PBEsol+U single point, 2 runs (20 atoms, 8 k-points, spin-polarised): 12 to 29 s each on 4 vCPUs (Intel Xeon).", "PBEsol+U search for the lowest filling of the orbitals (20 atoms, 8 k-points, spin-polarised, light settings): 27 s on 4 vCPUs (Intel Xeon).", "Together these used 9.2 vCPU-hours."]}}